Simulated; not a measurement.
{"formula": "Ca3Al", "space_group": "Cmcm", "property": "electric field gradients and quadrupole couplings", "method": {"name": "r²SCAN", "program": "dft", "known_error": "These runs use the DFT code's usual PAW data, as the ground state did."}, "notes": ["The gradients are for atoms at rest. Vzz is the tensor's principal value of largest size. A coupling is the size of eQVzz/h, for the isotope's tabulated quadrupole moment Q (Stone, IAEA, INDC(NDS)-0833, 2021). A site's number counts its element's sites in the structure's order.", "The gradients are those of the magnetic state, whose order, uneven filling of the orbitals or slight distortion can give a site a gradient or an asymmetry that the structure's symmetry forbids. Where it makes a site's atoms differ, the largest is given. An NQR line leaves out the hyperfine field of that order, which would split it."], "caution": "Some of these results are doubtful; see the notes after them.", "structure": {"cell": {"a": 4.084, "b": 13.524, "c": 10.118}, "sites": [["Ca", "4c", 0, 0.0611, 0.25], ["Ca", "8f", 0, 0.3567, 0.0583], ["Al", "4c", 0, 0.7417, 0.25]], "relaxed_in": "r²SCAN", "starting_structure": "a calculated one from the Alexandria database"}, "values": {"sites": {"Ca1": {"Vzz_1e21_V_per_m2": 1.94, "asymmetry": 0.28, "isotope": "43Ca", "quadrupole_coupling_size_MHz": 1.91, "highest_NQR_line_MHz": 0.407}, "Ca2": {"Vzz_1e21_V_per_m2": -1.42, "asymmetry": 0.23, "isotope": "43Ca", "quadrupole_coupling_size_MHz": 1.4, "highest_NQR_line_MHz": 0.298}, "Al": {"Vzz_1e21_V_per_m2": 2.28, "asymmetry": 0.85, "Vzz_axis": "along a", "isotope": "27Al", "quadrupole_coupling_size_MHz": 8.07, "highest_NQR_line_MHz": 2.19}}}, "ground_state": {"method": "r²SCAN", "program": "dft", "energy_above_hull_meV_per_atom": 45, "magnetic_order": "ferromagnetic", "kind_of_order_is_decided_in_this_method": false}, "notes_on_the_results": {"notes": ["At Ca1 and Ca2, a coarser mesh of k-points may change the gradient by up to a quarter, or by 0.04 × 10²¹ V/m² where it is small.", "Where the asymmetry is near 1, Vzz's sign and axis say little.", "The remaining notes are on the crystal's structure and ground state.", "Another structure of this formula, one from Alexandria in space group Pnma, lies 12 meV per atom below the crystal.", "DFT often gives a metal weak moments that the real one lacks, so this one's may not be real."]}, "run_times": {"this_property": ["r²SCAN single point with electric field gradients (8 atoms, 1,470 k-points, spin-polarised): 82 s on 16 vCPUs (Intel Xeon).", "r²SCAN single point with electric field gradients on a coarser k-mesh as a check (8 atoms, 800 k-points, spin-polarised): 3.2 min on 4 vCPUs (Intel Xeon).", "Together these used 35 vCPU-minutes."]}}